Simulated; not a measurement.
{"formula": "La2Pt4Sb3As", "space_group": "P-4m2", "property": "optical response and colour of a metal", "method": {"name": "r²SCAN", "program": "dft", "known_error": "In our tests on 21 metals, its reflectance near 633 nm missed the measured one by 4 percentage points in the median, but by 19 to 28 in copper, TiN and AuAl₂, and in an earlier test by 38 in VN."}, "notes": ["The spectrum is that of independent particles, without local fields or spin–orbit coupling. The free electrons' damping isn't calculated, but taken as 0.1 eV. The transitions between bands are smeared by 0.1 eV, and their lifetimes, which would smooth peaks and dips, are left out.", "A reflectance is a flat surface's at normal incidence, and the colour is that of its mirror reflection in daylight. They and ε are means over polarisations. The film is free-standing and has that mean ε, and the sunlight is AM1.5G. The sphere is far smaller than the wavelength, and a value for a range is a mean over photon energy.", "r²SCAN misplaces the f levels of La, so the transitions from or to them are unreliable.", "The lowest plasmon is taken as the first energy at which ε₁ rises through zero with an ε₂ under 2, or under 5 if that zero is sharp. The strongest peak of energy loss can lie far higher. Over 8 eV ε₁ often grazes zero, so the plasmon can be many eV wide, and another zero could have counted. Its energy hasn't been tested against measurement."], "values": {"unscreened_plasma_energy_of_free_electrons_eV": 3.83, "least_unscreened_plasma_energy_over_polarisations_eV": 2.52, "polarisation_of_plasmon_and_onset": "across c", "lowest_plasmon_eV": 14.84, "interband_onset_eV": null, "reflectance_percent": {"450 nm": 48, "550 nm": 49, "633 nm": 48, "650 nm": 48}, "permittivity_at_633_nm": {"ε1": 3.4, "ε2": 17}, "interband_ε2": {"0.5 eV": 57, "0.75 eV": 45, "1 eV": 30, "1.25 eV": 19, "1.5 eV": 15, "2 eV": 17, "3 eV": 11, "5 eV": 7.9}, "colour_CIELAB": {"L*": 75, "a*": -2, "b*": 1, "C*": 2}, "sunlight_absorbed_by_an_opaque_piece_percent": 46, "daylight_through_a_10_nm_film_percent": 27, "width_of_hyperbolic_range_eV": 0.0, "absorption_of_a_small_sphere_in_water_um2_per_um3": {"400 to 700 nm": 17, "700 to 1350 nm": 7.1}, "mean_interband_ε2_from_800_to_2500_nm": 32}, "structure": {"cell": {"a": 4.68, "c": 10.164}, "sites": [["La", "2g", 0, 0.5, 0.2487], ["Pt", "1a", 0, 0, 0], ["Pt", "1b", 0.5, 0.5, 0], ["Pt", "2g", 0, 0.5, 0.6138], ["Sb", "1c", 0.5, 0.5, 0.5], ["Sb", "2g", 0, 0.5, 0.8706], ["As", "1d", 0, 0, 0.5]], "relaxed_in": "r²SCAN", "starting_structure": "a calculated one from the Alexandria database"}, "ground_state": {"method": "r²SCAN", "program": "dft", "energy_above_hull_meV_per_atom": 54, "magnetic_order": "none"}, "notes_on_the_results": {"notes": ["The free electrons' plasma energy is 3.83 eV (4.3 across c and 2.5 along c). The plasmon is given for light polarised across c, where the crystal conducts best. That polarisation's ε₁ first rises through zero at 1.43 eV, but with an ε₂ of 17 that is too damped to count as a plasmon. The lowest zero that is sharp, or has little loss, is the plasmon at 14.84 eV.", "For light polarised across c, the ε₂ of the transitions between bands is already over 1 at 0.3 eV, the lowest energy that is looked at, so no onset is given. A clear window, in which it stays under 1 just above the plasmon, is looked for only where the plasmon lies under 5 eV.", "At 633 nm, depending on the polarisation, it reflects 50% across c and 43% along c, a contrast of 7 points.", "The absorption of a small sphere of it in water has no strong, clear peak between 0.5 and 5 eV, but rises to 52 μm² per μm³ by 5 eV. The sphere's plasmon needs ε₁ near −3.5 and a small ε₂.", "From 3.86 eV to 4.48 eV, ε₁ is negative for one polarisation and positive for another, and that is the widest of several such stretches. But to count as hyperbolic it has to be larger in size than ε₂ in both, and no such range is 0.05 eV wide. Within that stretch it comes nearest at 4.24 eV, where ε is −0.46 + 8.9i across c and 0.98 + 9.3i along c."]}, "run_times": {"this_property": ["r²SCAN single point with independent-particle optics (10 atoms, 294 k-points, 147-point k-mesh for the optics, 185 bands, k·p interpolation between the k-points): 3.1 min on 4 vCPUs (Intel Xeon)."]}}